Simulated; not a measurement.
{"formula": "Y2SbS", "space_group": "R-3m", "property": "orbital make-up of the electronic states", "method": {"name": "r²SCAN+rVV10, with Löwdin's projections of the states", "program": "our DFT code", "known_error": "In our tests on 61 crystals, our DFT code and VASP agreed within 0.05 eV on a centre and 1 point on a share nine times in ten, but another choice of orbitals often changes a share by 10 to 60% of itself, and typically moves a centre by 0.1 eV, or by 0.3 for an early metal's d and 0.7 for a metal's p."}, "notes": ["Our DFT code projects the states on free atoms' orbitals, made orthogonal by Löwdin's method, and our own script averages over energy, so counts and shares are approximate.", "A shell's centre is the mean energy of the middle 80% of its filled states, over all its element's atoms, and its marks are the means around their 10% and 90% points. Its count includes its share of the bonds, so a formally empty shell has one too.", "Energies are from the Fermi level, and states are counted down to −17 eV. A shell may have gaps between its marks, so its centre is a mean and needn't be a level. Weight in a distant band can pull a mark far out, and the centre too.", "Densities of states are of both spins, and are converged to about 5%, except beside narrow peaks and in dips. Those at the Fermi level are averaged over about 0.1 eV, so beside a steep edge they take in its tail.", "The rest of the states lies in shells that aren't named, such as most elements' outer s, or in no orbital, as between the atoms. Most metals' empty p shells aren't projected on, so their neighbours' counts and shares take in part of that weight.", "The d shell of Y is wide enough to take in part of the neighbours' states, so its weight in the filled states and at the Fermi level can be too high.", "These states are calculated without spin–orbit coupling, which would split Sb 5p."], "structure": {"cell": {"a": 4.132, "c": 20.326}, "sites": [["Y", "6c", 0, 0, 0.2423], ["Sb", "3a", 0, 0, 0], ["S", "3b", 0, 0, 0.5]], "relaxed_in": "r²SCAN+rVV10", "starting_structure": "a calculated one from the Alexandria database"}, "values": {"filled_shells": {"Y 4d": {"electrons_per_atom": 2.1, "centre_eV": null, "lower_mark_eV": null, "upper_mark_eV": -0.5}, "Sb 5s": {"electrons_per_atom": 1.5, "centre_eV": -9.77, "lower_mark_eV": -10.3, "upper_mark_eV": -8.8}, "Sb 5p": {"electrons_per_atom": 3.9, "centre_eV": -2.82, "lower_mark_eV": -4.2, "upper_mark_eV": -1.6}, "S 3p": {"electrons_per_atom": 4.7, "centre_eV": -5.31, "lower_mark_eV": -6.0, "upper_mark_eV": -4.2}}, "states_at_the_fermi_level_per_eV_per_atom": 0.39, "mean_states_per_eV_per_atom_in_ranges_from_the_fermi_level": {"−1.5 to 0 eV": 0.22, "−0.3 to 0 eV": 0.36, "0 to 0.3 eV": 0.38, "0 to 1.5 eV": 0.52}, "shares_at_the_fermi_level_percent": {"Y 4d": 79, "Sb 5p": 9, "S 3p": 4, "the rest": 8}, "states_at_the_fermi_level_per_eV_per_atom_of_its_element": {"Y 4d": 0.61, "Sb 5s": 0.005, "Sb 5p": 0.14, "S 3p": 0.06}}, "ground_state": {"method": "r²SCAN+rVV10", "program": "our DFT code", "energy_above_hull_meV_per_atom": 49, "magnetic_order": "none"}, "repeats": [{"of": "the analysis of the shells", "report": ["Where the record gives no value, any figure that this repeat has for it isn't a value either.", "Our own script projected VASP's r²SCAN+rVV10 states of our DFT code's structure on free atoms' orbitals, made orthogonal by Löwdin's method, so counts and shares are approximate.", "Filled states per atom, of the shells that this analysis covers, with their centre, and in brackets their mean energies around the 10% and the 90% mark: Y 4d, 2.1 electrons at −3.52 eV (−9.46 to −0.45); Sb 5s, 1.4 electrons at −9.77 eV (−10.27 to −8.64); Sb 5p, 3.7 electrons at −2.81 eV (−4.15 to −1.59); S 3p, 4.6 electrons at −5.32 eV (−6.04 to −4.17).", "Energies are from the Fermi level, and states are counted down to −17 eV. A shell may have gaps between its marks, and a little weight in a distant band can pull either one far out. The d shell of Y is wide enough to take in part of its neighbours' states, so its count can be too high."]}, {"of": "the analysis of the Fermi level", "report": ["Where the record gives no value, any figure that this repeat has for it isn't a value either.", "Our own script projected VASP's r²SCAN+rVV10 states of our DFT code's structure on free atoms' orbitals, made orthogonal by Löwdin's method, so counts and shares are approximate.", "States at the Fermi level, per eV and per atom of each element: Y 4d 0.607, Sb 5s 0.005, Sb 5p 0.134 and S 3p 0.060. So the states there are 78% Y 4d, 9% Sb 5p, 4% S 3p and 9% in other orbitals. The d shell of Y is wide enough to take in part of its neighbours' states, so its share can be too high.", "All the states, of both spins, per eV and atom: 0.388 at the Fermi level. Below it they average 0.356 over 0.3 eV and 0.217 over 1.5 eV, and above it 0.377 and 0.519.", "Within 1.5 eV of the Fermi level, and averaged over about 0.1 eV, that density is highest (0.82) at +1.40 eV. It is lowest (0.14) at −1.00 eV."]}], "notes_on_the_results": {"notes": ["Part of Y 4d lies far down, among the s bands, which pull its lower mark down to −9.3 eV, and can pull its centre too, which comes out at −3.49 eV, so neither is given as a value.", "Within 1.5 eV of the Fermi level the density of states, per eV and atom and averaged over about 0.1 eV, is highest (0.82) at +1.40 eV. Within 1.5 eV of the Fermi level it is lowest (0.14) at −1.00 eV."]}, "run_times": {"this_property": ["Our DFT code, r²SCAN+rVV10 single point with density of states (4 atoms, 10×10×10 k-mesh, 19×19×19 k-mesh for the density of states): 13 s on 16 vCPUs (AMD EPYC)."]}}